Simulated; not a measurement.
{"formula": "Ti4In2BN", "space_group": "P-3m1", "property": "orbital make-up of the electronic states", "method": {"name": "r²SCAN, with Löwdin's projections of the states", "program": "our DFT code", "known_error": "In our tests on 61 crystals, our DFT code and VASP agreed within 0.05 eV on a centre and 1 point on a share nine times in ten, but another choice of orbitals often changes a share by 10 to 60% of itself, and typically moves a centre by 0.1 eV, or by 0.3 for an early metal's d and 0.7 for a metal's p."}, "notes": ["Our DFT code projects the states on free atoms' orbitals, made orthogonal by Löwdin's method, and our own script averages over energy, so counts and shares are approximate.", "A shell's centre is the mean energy of the middle 80% of its filled states, over all its element's atoms, and its marks are the means around their 10% and 90% points. Its count includes its share of the bonds, so a formally empty shell has one too.", "What a shell has below the lowest energy that is counted, as in the 2s bands of N, O and F, is left out, so its count can be short.", "Energies are from the Fermi level, and states are counted down to −12 eV, or −17 for In 5s. A shell may have gaps between its marks, so its centre is a mean and needn't be a level. Weight in a distant band can pull a mark far out, and the centre too.", "Densities of states are of both spins, and are converged to about 5%, except beside narrow peaks and in dips. Those at the Fermi level are averaged over about 0.1 eV, so beside a steep edge they take in its tail.", "The rest of the states lies in shells that aren't named, such as most elements' outer s, or in no orbital, as between the atoms. Most metals' empty p shells aren't projected on, so their neighbours' counts and shares take in part of that weight.", "These states are calculated without spin–orbit coupling, which would split In 5p."], "values": {"filled_shells": {"Ti 3d": {"electrons_per_atom": 2.7, "centre_eV": -1.95, "lower_mark_eV": -5.7, "upper_mark_eV": -0.4}, "In 5s": {"electrons_per_atom": 1.2, "centre_eV": -5.45, "lower_mark_eV": -8.6, "upper_mark_eV": -1.9}, "In 5p": {"electrons_per_atom": 2.3, "centre_eV": -2.79, "lower_mark_eV": -7.0, "upper_mark_eV": -0.8}, "B 2p": {"electrons_per_atom": 2.7, "centre_eV": -1.94, "lower_mark_eV": -3.7, "upper_mark_eV": -0.8}, "N 2p": {"electrons_per_atom": 4.1, "centre_eV": -5.54, "lower_mark_eV": -6.6, "upper_mark_eV": -4.7}}, "states_at_the_fermi_level_per_eV_per_atom": 0.53, "mean_states_per_eV_per_atom_in_ranges_from_the_fermi_level": {"−1.5 to 0 eV": 0.74, "−0.3 to 0 eV": 0.49, "0 to 0.3 eV": 0.47, "0 to 1.5 eV": 0.63}, "shares_at_the_fermi_level_percent": {"Ti 3d": 87, "In 5p": 7, "B 2p": 2, "In 5s": 1, "the rest": 3}, "states_at_the_fermi_level_per_eV_per_atom_of_its_element": {"Ti 3d": 0.91, "In 5s": 0.029, "In 5p": 0.14, "B 2p": 0.073, "N 2p": 0.015}}, "structure": {"cell": {"a": 3.156, "c": 14.138}, "sites": [["Ti", "2d", "1/3", "2/3", 0.0838], ["Ti", "2d", "1/3", "2/3", 0.4248], ["In", "2d", "1/3", "2/3", 0.7445], ["B", "1a", 0, 0, 0], ["N", "1b", 0, 0, 0.5]], "relaxed_in": "r²SCAN", "starting_structure": "a calculated one from the Open Quantum Materials Database"}, "ground_state": {"method": "r²SCAN", "program": "our DFT code", "energy_above_hull_meV_per_atom": 67, "magnetic_order": "none"}, "notes_on_the_results": {"notes": ["Within 1.5 eV of the Fermi level the density of states, per eV and atom and averaged over about 0.1 eV, is highest (1.12) at the upper end of that range. Within 1.5 eV of the Fermi level it is lowest (0.35) at −0.50 eV."]}, "run_times": {"this_property": ["Our DFT code, r²SCAN single point with density of states (8 atoms, 507 k-points, 2,880-point k-mesh for the density of states): 13 s on 16 vCPUs (AMD EPYC)."]}}